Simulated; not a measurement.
{"material": "amorphous Si₀.₆Ti₀.₄O₂ on 4H-SiC", "family": "amorphous insulators on GaN and silicon carbide", "design": {"channel": "4H-SiC", "host": "Si", "guest": "Ti", "share": 0.4, "nitrogen": 0}, "what": "one periodic stack of amorphous Si₀.₆Ti₀.₄O₂ and 4H-SiC(0001), with two interfaces", "formula": "Ti14C120H24O82Si141", "method": "Quenched from the melt with the learned potential PET-MAD, and partly relaxed in r²SCAN with the channel's inner planes held. The barriers use this stack's line-up, HSE06 edges for the channel, and dielectric-dependent PBE0 edges for the vibrating glass. The channel is two mirrored halves, whose backs are capped with hydrogen and face each other across a gap.", "check_against_measurements": {"summary": "Barriers for holes were compared with 18 photoemission values from three groups, mostly of simple oxides on GaN. A change of insulator within one group's values was 0.63 eV off, against 1.03 eV for predicting no change, but among the metal oxides alone it was hardly better than predicting no change. Barriers for electrons failed the same check (1.6 eV off, no better than no change), and oxynitrides, the interface's own dipole and the other properties are unchecked.", "properties": {"barrier for holes": {"bar": "missed, with an error in a change of 0.63 eV, where 0.5 was allowed and predicting no change gives 1.03", "least_change_taken_as_resolved": "0.65 eV"}}, "failed": {"barrier for electrons": "an error in a change of 1.63 eV, against a bar of 0.50 and 1.60 for predicting no change"}}, "known_limit": "Against 12 measured cases on GaN and SiC, ten of this method's conduction edges were within about 0.8 eV, as often high as low. MgO's was about 3 eV too low, and that of an oxide of Al and Ti 1.5 eV too high. So a change in the barrier for electrons between insulators was no better than predicting none.", "caveats": ["By our own rule, a cell is partly crystallised if its cations' strongest Bragg peak is over half a perfect crystal's. Glassy ones have 0.15 to 0.4 of it, and some lie between.", "The hybrid's gaps of these glasses can miss those of real films by about 2 eV either way. Silica's is 9.9 eV against a measured 8.9 (Afanas'ev and Stesmans, 2000), and MgO's barriers on GaN are 2.3 eV for holes and 0.1 for electrons, against a measured 1.2 and 2.8 (Supardan and colleagues, 2019)."], "against_photoemission": "This very pair wasn't compared. In the check's SiO₂ on 4H-SiC, the insulator's conduction edge over the channel's valence edge is 0.13 eV above one group's measured value, and the barrier for holes is 0.88 eV above one group's measured value. This design may miss by another amount.", "quench_ps": 13.8, "partly_crystallised": false, "strongest_bragg_peak_of_the_cations": 0.253, "barriers_ev": {"electrons": 1.457, "holes": 2.471}, "r2scan_gap_at_one_k_point_ev": 1.941, "largest_force_left_ev_angstrom": 0.05, "structure_from_learned_potential": {"lattice_angstrom": [[9.228, 5.328, 0.0], [-9.228, 5.328, 0.0], [0.0, 0.0, 47.04]], "sites_fractional": [["Si", 0.9935, 0.4975, 0.5816], ["Si", 0.166, 0.8333, 0.5824], ["Si", 0.9965, 0.9984, 0.5804], ["Si", 0.1641, 0.3336, 0.5826], ["Si", 0.3296, 0.6626, 0.5822], ["Si", 0.3295, 0.1667, 0.5817], ["Si", 0.495, 0.4996, 0.5816], ["Si", 0.6678, 0.8321, 0.5829], ["Si", 0.4917, 0.9946, 0.5842], ["Si", 0.661, 0.3368, 0.5831], ["Si", 0.8316, 0.6672, 0.5811], ["Si", 0.8261, 0.1617, 0.5833], ["C", 0.1638, 0.6649, 0.5695], ["C", 0.331, 0.9995, 0.5691], ["C", 0.1631, 0.167, 0.5692], ["C", 0.3294, 0.4984, 0.5685], ["C", 0.4989, 0.8316, 0.5707], ["C", 0.4957, 0.3334, 0.5687], ["C", 0.6637, 0.6653, 0.5687], ["C", 0.8295, 0.9991, 0.5684], ["C", 0.6598, 0.1656, 0.5711], ["C", 0.8291, 0.4995, 0.5688], ["C", 0.0, 0.8321, 0.5684], ["C", 0.995, 0.33, 0.5699], ["Si", 0.1662, 0.6664, 0.5291], ["Si", 0.3333, 0.0, 0.529], ["Si", 0.1661, 0.167, 0.5289], ["Si", 0.3327, 0.4997, 0.5287], ["Si", 0.5002, 0.8333, 0.5296], ["Si", 0.4995, 0.3334, 0.5288], ["Si", 0.666, 0.6665, 0.5288], ["Si", 0.8323, 0.9999, 0.5288], ["Si", 0.6649, 0.1662, 0.5299], ["Si", 0.8324, 0.4999, 0.5288], ["Si", 0.0003, 0.833, 0.5286], ["Si", 0.9991, 0.3324, 0.5293], ["C", 0.1667, 0.5, 0.5158], ["C", 0.3333, 0.8333, 0.5158], ["C", 0.1667, 1.0, 0.5158], ["C", 0.3333, 0.3333, 0.5158], ["C", 0.5, 0.6667, 0.5158], ["C", 0.5, 0.1667, 0.5158], ["C", 0.6667, 0.5, 0.5158], ["C", 0.8333, 0.8333, 0.5158], ["C", 0.6667, 1.0, 0.5158], ["C", 0.8333, 0.3333, 0.5158], ["C", 0.0, 0.6667, 0.5158], ["C", 0.0, 0.1667, 0.5158], ["Si", 0.1667, 0.5, 0.4755], ["Si", 0.3333, 0.8333, 0.4755], ["Si", 0.1667, 1.0, 0.4755], ["Si", 0.3333, 0.3333, 0.4755], ["Si", 0.5, 0.6667, 0.4755], ["Si", 0.5, 0.1667, 0.4755], ["Si", 0.6667, 0.5, 0.4755], ["Si", 0.8333, 0.8333, 0.4755], ["Si", 0.6667, 1.0, 0.4755], ["Si", 0.8333, 0.3333, 0.4755], ["Si", 0.0, 0.6667, 0.4755], ["Si", 0.0, 0.1667, 0.4755], ["C", 0.1667, 0.6667, 0.4621], ["C", 0.3333, 0.0, 0.4621], ["C", 0.1667, 0.1667, 0.4621], ["C", 0.3333, 0.5, 0.4621], ["C", 0.5, 0.8333, 0.4621], ["C", 0.5, 0.3333, 0.4621], ["C", 0.6667, 0.6667, 0.4621], ["C", 0.8333, 0.0, 0.4621], ["C", 0.6667, 0.1667, 0.4621], ["C", 0.8333, 0.5, 0.4621], ["C", 0.0, 0.8333, 0.4621], ["C", 0.0, 0.3333, 0.4621], ["Si", 0.1667, 0.6667, 0.422], ["Si", 0.3333, 0.0, 0.422], ["Si", 0.1667, 0.1667, 0.422], ["Si", 0.3333, 0.5, 0.422], ["Si", 0.5, 0.8333, 0.422], ["Si", 0.5, 0.3333, 0.422], ["Si", 0.6667, 0.6667, 0.422], ["Si", 0.8333, 0.0, 0.422], ["Si", 0.6667, 0.1667, 0.422], ["Si", 0.8333, 0.5, 0.422], ["Si", 0.0, 0.8333, 0.422], ["Si", 0.0, 0.3333, 0.422], ["C", 1.0, 0.5, 0.4087], ["C", 0.1667, 0.8333, 0.4087], ["C", 0.0, 0.0, 0.4087], ["C", 0.1667, 0.3333, 0.4087], ["C", 0.3333, 0.6667, 0.4087], ["C", 0.3333, 0.1667, 0.4087], ["C", 0.5, 0.5, 0.4087], ["C", 0.6667, 0.8333, 0.4087], ["C", 0.5, 1.0, 0.4087], ["C", 0.6667, 0.3333, 0.4087], ["C", 0.8333, 0.6667, 0.4087], ["C", 0.8333, 0.1667, 0.4087], ["Si", 1.0, 0.5, 0.3685], ["Si", 0.1667, 0.8333, 0.3685], ["Si", 0.0, 0.0, 0.3685], ["Si", 0.1667, 0.3333, 0.3685], ["Si", 0.3333, 0.6667, 0.3685], ["Si", 0.3333, 0.1667, 0.3685], ["Si", 0.5, 0.5, 0.3685], ["Si", 0.6667, 0.8333, 0.3685], ["Si", 0.5, 1.0, 0.3685], ["Si", 0.6667, 0.3333, 0.3685], ["Si", 0.8333, 0.6667, 0.3685], ["Si", 0.8333, 0.1667, 0.3685], ["C", 0.1667, 0.6667, 0.3551], ["C", 0.3333, 0.0, 0.3551], ["C", 0.1667, 0.1667, 0.3551], ["C", 0.3333, 0.5, 0.3551], ["C", 0.5, 0.8333, 0.3551], ["C", 0.5, 0.3333, 0.3551], ["C", 0.6667, 0.6667, 0.3551], ["C", 0.8333, 0.0, 0.3551], ["C", 0.6667, 0.1667, 0.3551], ["C", 0.8333, 0.5, 0.3551], ["C", 0.0, 0.8333, 0.3551], ["C", 0.0, 0.3333, 0.3551], ["H", 0.1667, 0.6667, 0.3323], ["H", 0.3333, 0.0, 0.3323], ["H", 0.1667, 0.1667, 0.3323], ["H", 0.3333, 0.5, 0.3323], ["H", 0.5, 0.8333, 0.3323], ["H", 0.5, 0.3333, 0.3323], ["H", 0.6667, 0.6667, 0.3323], ["H", 0.8333, 0.0, 0.3323], ["H", 0.6667, 0.1667, 0.3323], ["H", 0.8333, 0.5, 0.3323], ["H", 0.0, 0.8333, 0.3323], ["H", 0.0, 0.3333, 0.3323], ["Si", 0.0045, 0.5066, 0.0013], ["Si", 0.1687, 0.8327, 1.0], ["Si", 0.0069, 0.0017, 0.9999], ["Si", 0.1639, 0.336, 0.9997], ["Si", 0.3334, 0.6687, 0.0015], ["Si", 0.3453, 0.1754, 0.9981], ["Si", 0.4985, 0.5034, 0.0015], ["Si", 0.6671, 0.8357, 0.9995], ["Si", 0.4988, 0.999, 0.9981], ["Si", 0.6714, 0.344, 0.0011], ["Si", 0.8364, 0.6723, 0.9995], ["Si", 0.8381, 0.1693, 0.999], ["C", 0.1695, 0.6704, 0.0152], ["C", 0.335, 0.0033, 0.0119], ["C", 0.1734, 0.1717, 0.0117], ["C", 0.3307, 0.5008, 0.0139], ["C", 0.5016, 0.8362, 0.0132], ["C", 0.5027, 0.3383, 0.0143], ["C", 0.6683, 0.6698, 0.013], ["C", 0.837, 0.002, 0.0124], ["C", 0.668, 0.1689, 0.0111], ["C", 0.8379, 0.5067, 0.0136], ["C", 0.0037, 0.8352, 0.0136], ["C", 0.9991, 0.3358, 0.0137], ["Si", 0.1671, 0.6674, 0.0543], ["Si", 0.3335, 0.0007, 0.0529], ["Si", 0.1684, 0.1677, 0.0528], ["Si", 0.3323, 0.4997, 0.0538], ["Si", 0.5003, 0.8341, 0.0534], ["Si", 0.4999, 0.3338, 0.0539], ["Si", 0.6673, 0.6675, 0.0534], ["Si", 0.8339, 0.0002, 0.0531], ["Si", 0.6667, 0.1666, 0.0527], ["Si", 0.8342, 0.5015, 0.0537], ["Si", 0.0007, 0.8334, 0.0535], ["Si", 0.9997, 0.3336, 0.0536], ["C", 0.1667, 0.5, 0.0668], ["C", 0.3333, 0.8333, 0.0668], ["C", 0.1667, 1.0, 0.0668], ["C", 0.3333, 0.3333, 0.0668], ["C", 0.5, 0.6667, 0.0668], ["C", 0.5, 0.1667, 0.0668], ["C", 0.6667, 0.5, 0.0668], ["C", 0.8333, 0.8333, 0.0668], ["C", 0.6667, 1.0, 0.0668], ["C", 0.8333, 0.3333, 0.0668], ["C", 0.0, 0.6667, 0.0668], ["C", 0.0, 0.1667, 0.0668], ["Si", 0.1667, 0.5, 0.1071], ["Si", 0.3333, 0.8333, 0.1071], ["Si", 0.1667, 1.0, 0.1071], ["Si", 0.3333, 0.3333, 0.1071], ["Si", 0.5, 0.6667, 0.1071], ["Si", 0.5, 0.1667, 0.1071], ["Si", 0.6667, 0.5, 0.1071], ["Si", 0.8333, 0.8333, 0.1071], ["Si", 0.6667, 1.0, 0.1071], ["Si", 0.8333, 0.3333, 0.1071], ["Si", 0.0, 0.6667, 0.1071], ["Si", 0.0, 0.1667, 0.1071], ["C", 0.1667, 0.6667, 0.1205], ["C", 0.3333, 0.0, 0.1205], ["C", 0.1667, 0.1667, 0.1205], ["C", 0.3333, 0.5, 0.1205], ["C", 0.5, 0.8333, 0.1205], ["C", 0.5, 0.3333, 0.1205], ["C", 0.6667, 0.6667, 0.1205], ["C", 0.8333, 0.0, 0.1205], ["C", 0.6667, 0.1667, 0.1205], ["C", 0.8333, 0.5, 0.1205], ["C", 0.0, 0.8333, 0.1205], ["C", 0.0, 0.3333, 0.1205], ["Si", 0.1667, 0.6667, 0.1606], ["Si", 0.3333, 0.0, 0.1606], ["Si", 0.1667, 0.1667, 0.1606], ["Si", 0.3333, 0.5, 0.1606], ["Si", 0.5, 0.8333, 0.1606], ["Si", 0.5, 0.3333, 0.1606], ["Si", 0.6667, 0.6667, 0.1606], ["Si", 0.8333, 0.0, 0.1606], ["Si", 0.6667, 0.1667, 0.1606], ["Si", 0.8333, 0.5, 0.1606], ["Si", 0.0, 0.8333, 0.1606], ["Si", 0.0, 0.3333, 0.1606], ["C", 1.0, 0.5, 0.1738], ["C", 0.1667, 0.8333, 0.1738], ["C", 0.0, 0.0, 0.1738], ["C", 0.1667, 0.3333, 0.1738], ["C", 0.3333, 0.6667, 0.1738], ["C", 0.3333, 0.1667, 0.1738], ["C", 0.5, 0.5, 0.1738], ["C", 0.6667, 0.8333, 0.1738], ["C", 0.5, 1.0, 0.1738], ["C", 0.6667, 0.3333, 0.1738], ["C", 0.8333, 0.6667, 0.1738], ["C", 0.8333, 0.1667, 0.1738], ["Si", 1.0, 0.5, 0.2141], ["Si", 0.1667, 0.8333, 0.2141], ["Si", 0.0, 0.0, 0.2141], ["Si", 0.1667, 0.3333, 0.2141], ["Si", 0.3333, 0.6667, 0.2141], ["Si", 0.3333, 0.1667, 0.2141], ["Si", 0.5, 0.5, 0.2141], ["Si", 0.6667, 0.8333, 0.2141], ["Si", 0.5, 1.0, 0.2141], ["Si", 0.6667, 0.3333, 0.2141], ["Si", 0.8333, 0.6667, 0.2141], ["Si", 0.8333, 0.1667, 0.2141], ["C", 0.1667, 0.6667, 0.2275], ["C", 0.3333, 0.0, 0.2275], ["C", 0.1667, 0.1667, 0.2275], ["C", 0.3333, 0.5, 0.2275], ["C", 0.5, 0.8333, 0.2275], ["C", 0.5, 0.3333, 0.2275], ["C", 0.6667, 0.6667, 0.2275], ["C", 0.8333, 0.0, 0.2275], ["C", 0.6667, 0.1667, 0.2275], ["C", 0.8333, 0.5, 0.2275], ["C", 0.0, 0.8333, 0.2275], ["C", 0.0, 0.3333, 0.2275], ["H", 0.1667, 0.6667, 0.2503], ["H", 0.3333, 0.0, 0.2503], ["H", 0.1667, 0.1667, 0.2503], ["H", 0.3333, 0.5, 0.2503], ["H", 0.5, 0.8333, 0.2503], ["H", 0.5, 0.3333, 0.2503], ["H", 0.6667, 0.6667, 0.2503], ["H", 0.8333, 0.0, 0.2503], ["H", 0.6667, 0.1667, 0.2503], ["H", 0.8333, 0.5, 0.2503], ["H", 0.0, 0.8333, 0.2503], ["H", 0.0, 0.3333, 0.2503], ["O", 0.3591, 0.5184, 0.6748], ["O", 0.5196, 0.4493, 0.7725], ["Si", 0.6124, 0.93, 0.7076], ["O", 0.788, 0.9258, 0.7712], ["Ti", 0.9413, 0.8424, 0.9399], ["O", 0.8097, 0.3244, 0.6595], ["O", 0.1007, 0.334, 0.8741], ["Si", 0.108, 0.1424, 0.7687], ["O", 0.6565, 0.3641, 0.6172], ["O", 0.799, 0.7387, 0.723], ["Ti", 0.0238, 0.7444, 0.8756], ["O", 0.002, 0.6419, 0.7174], ["O", 0.5687, 0.9594, 0.7952], ["O", 0.0971, 0.4888, 0.6625], ["Ti", 0.5998, 0.0792, 0.7658], ["O", 0.9253, 0.1282, 0.6704], ["O", 0.2801, 0.2177, 0.764], ["O", 0.1522, 0.1262, 0.6597], ["O", 0.1906, 0.9009, 0.861], ["Si", 0.4281, 0.5309, 0.7662], ["Si", 0.0014, 0.0304, 0.6766], ["O", 0.6182, 0.4757, 0.8459], ["O", 0.6884, 0.7325, 0.8218], ["O", 0.2723, 0.4133, 0.9126], ["Ti", 0.1359, 0.6538, 0.6888], ["O", 0.8554, 0.7242, 0.8629], ["Si", 0.9443, 0.2743, 0.7456], ["O", 0.5408, 0.6852, 0.9171], ["O", 0.74, 0.4655, 0.712], ["Ti", 0.5796, 0.4437, 0.6425], ["O", 0.1673, 0.8073, 0.9648], ["O", 0.3225, 0.6486, 0.6172], ["O", 0.3005, 0.4867, 0.7903], ["O", 0.517, 0.1934, 0.7661], ["Si", 0.3839, 0.5968, 0.7062], ["O", 0.0308, 0.9891, 0.707], ["O", 0.0263, 0.5283, 0.9668], ["Si", 0.5421, 0.2906, 0.9447], ["O", 0.489, 0.1879, 0.8606], ["O", 0.8334, 0.6868, 0.6161], ["Ti", 0.6462, 0.8344, 0.7941], ["O", 0.8128, 0.8711, 0.9205], ["O", 0.6567, 0.8362, 0.9651], ["O", 0.4276, 0.2567, 0.8128], ["Si", 0.9993, 0.2557, 0.9435], ["O", 0.5252, 0.7018, 0.7691], ["Si", 0.3179, 0.8976, 0.6397], ["O", 0.1403, 0.3318, 0.9651], ["O", 0.0741, 0.4148, 0.7611], ["Ti", 0.2591, 0.5003, 0.6425], ["O", 0.8078, 0.1432, 0.6176], ["Ti", 0.7771, 0.1396, 0.6564], ["O", 0.5401, 0.9817, 0.7319], ["Si", 0.7491, 0.637, 0.8362], ["O", 0.4802, 0.5051, 0.9674], ["O", 0.7972, 0.1968, 0.7644], ["O", 0.1758, 0.3484, 0.6177], ["Ti", 0.4479, 0.5036, 0.9298], ["O", 0.0389, 0.9721, 0.7651], ["O", 0.0127, 0.5661, 0.8737], ["Si", 0.5602, 0.309, 0.8354], ["O", 0.8881, 0.8649, 0.6625], ["O", 0.9555, 0.6135, 0.6651], ["O", 0.3266, 0.1704, 0.6158], ["Si", 0.6558, 0.841, 0.9306], ["O", 0.0331, 0.4439, 0.8128], ["O", 0.4847, 0.9836, 0.9636], ["O", 0.2405, 0.6125, 0.7115], ["O", 0.1807, 0.8382, 0.6173], ["Si", 0.1255, 0.3952, 0.7926], ["O", 0.6217, 0.0082, 0.6765], ["Si", 0.844, 0.8348, 0.6294], ["O", 0.6128, 0.9567, 0.9188], ["O", 0.7752, 0.9804, 0.7165], ["O", 0.0805, 0.2236, 0.7958], ["O", 0.5261, 0.3918, 0.9211], ["O", 0.4872, 0.5017, 0.6166], ["O", 0.5953, 0.1954, 0.9274], ["O", 0.8606, 0.6074, 0.8164], ["Si", 0.1599, 0.2585, 0.8964], ["O", 0.9778, 0.4926, 0.6158], ["Si", 0.3076, 0.1569, 0.6502], ["O", 0.5212, 0.7559, 0.7029], ["Si", 0.4369, 0.2755, 0.7786], ["O", 0.9085, 0.3535, 0.7195], ["O", 0.6796, 0.5862, 0.6668], ["Si", 0.1733, 0.6632, 0.9524], ["O", 0.9725, 0.3625, 0.9226], ["O", 0.6726, 0.3756, 0.9672], ["O", 0.0323, 0.8023, 0.9119], ["O", 0.6999, 0.3145, 0.819], ["Si", 0.9444, 0.4738, 0.6492], ["Si", 0.876, 0.4816, 0.7307], ["O", 0.3886, 0.1969, 0.9635], ["O", 0.2782, 0.7763, 0.6641], ["Ti", 0.8681, 0.455, 0.8027], ["Ti", 0.3249, 0.06, 0.8796], ["O", 0.3318, 0.0264, 0.6595], ["O", 0.0207, 0.993, 0.9655], ["O", 0.0179, 0.1723, 0.742], ["O", 0.0364, 0.164, 0.9205], ["O", 0.8559, 0.4833, 0.7644], ["O", 0.8444, 0.6913, 0.9648], ["O", 0.3159, 0.6664, 0.9668], ["O", 0.1889, 0.6431, 0.9192], ["O", 0.8569, 0.1705, 0.964], ["Ti", 0.8907, 0.9257, 0.7374], ["Ti", 0.0892, 0.4803, 0.895], ["O", 0.4632, 0.9667, 0.619], ["O", 0.3728, 0.9766, 0.9093], ["O", 0.4369, 0.3048, 0.6631], ["O", 0.98, 0.9773, 0.6147], ["Ti", 0.8191, 0.6409, 0.6949], ["Si", 0.5127, 0.0214, 0.9296], ["O", 0.3833, 0.5005, 0.7325], ["O", 0.2331, 0.1656, 0.8866], ["O", 0.6961, 0.8315, 0.6179]]}, "structure_after_r2scan": {"lattice_angstrom": [[9.228, 5.328, 0.0], [-9.228, 5.328, 0.0], [0.0, 0.0, 47.04]], "sites_fractional": [["Si", 0.996, 0.4972, 0.5819], ["Si", 0.1678, 0.8321, 0.5826], ["Si", 0.9984, 0.9979, 0.5804], ["Si", 0.1654, 0.3324, 0.5825], ["Si", 0.3314, 0.6623, 0.582], ["Si", 0.3311, 0.1652, 0.5818], ["Si", 0.4959, 0.4986, 0.5821], ["Si", 0.6691, 0.8317, 0.5829], ["Si", 0.4939, 0.9938, 0.584], ["Si", 0.6629, 0.3359, 0.5834], ["Si", 0.833, 0.6667, 0.5815], ["Si", 0.8286, 0.1609, 0.5838], ["C", 0.1651, 0.6641, 0.5694], ["C", 0.3324, 0.9987, 0.5691], ["C", 0.1649, 0.166, 0.5692], ["C", 0.3309, 0.4977, 0.5685], ["C", 0.5004, 0.8312, 0.5704], ["C", 0.4971, 0.3326, 0.569], ["C", 0.6645, 0.6641, 0.569], ["C", 0.8312, 0.9987, 0.5684], ["C", 0.6621, 0.165, 0.5715], ["C", 0.8312, 0.4992, 0.5692], ["C", 0.0015, 0.8313, 0.5686], ["C", 0.9964, 0.3297, 0.5701], ["Si", 0.1663, 0.6662, 0.5291], ["Si", 0.3334, 0.9998, 0.5291], ["Si", 0.1663, 0.1668, 0.5289], ["Si", 0.3329, 0.4995, 0.5287], ["Si", 0.5006, 0.8331, 0.5295], ["Si", 0.4997, 0.3333, 0.529], ["Si", 0.666, 0.6661, 0.529], ["Si", 0.8325, 0.9999, 0.5288], ["Si", 0.6654, 0.1662, 0.53], ["Si", 0.8327, 0.4999, 0.529], ["Si", 0.0006, 0.8326, 0.5288], ["Si", 0.9992, 0.3322, 0.5294], ["C", 0.1667, 0.5, 0.5158], ["C", 0.3333, 0.8333, 0.5158], ["C", 0.1667, 1.0, 0.5158], ["C", 0.3333, 0.3333, 0.5158], ["C", 0.5, 0.6667, 0.5158], ["C", 0.5, 0.1667, 0.5158], ["C", 0.6667, 0.5, 0.5158], ["C", 0.8333, 0.8333, 0.5158], ["C", 0.6667, 1.0, 0.5158], ["C", 0.8333, 0.3333, 0.5158], ["C", 0.0, 0.6667, 0.5158], ["C", 0.0, 0.1667, 0.5158], ["Si", 0.1667, 0.5, 0.4755], ["Si", 0.3333, 0.8333, 0.4755], ["Si", 0.1667, 1.0, 0.4755], ["Si", 0.3333, 0.3333, 0.4755], ["Si", 0.5, 0.6667, 0.4755], ["Si", 0.5, 0.1667, 0.4755], ["Si", 0.6667, 0.5, 0.4755], ["Si", 0.8333, 0.8333, 0.4755], ["Si", 0.6667, 1.0, 0.4755], ["Si", 0.8333, 0.3333, 0.4755], ["Si", 0.0, 0.6667, 0.4755], ["Si", 0.0, 0.1667, 0.4755], ["C", 0.1667, 0.6667, 0.4621], ["C", 0.3333, 0.0, 0.4621], ["C", 0.1667, 0.1667, 0.4621], ["C", 0.3333, 0.5, 0.4621], ["C", 0.5, 0.8333, 0.4621], ["C", 0.5, 0.3333, 0.4621], ["C", 0.6667, 0.6667, 0.4621], ["C", 0.8333, 0.0, 0.4621], ["C", 0.6667, 0.1667, 0.4621], ["C", 0.8333, 0.5, 0.4621], ["C", 0.0, 0.8333, 0.4621], ["C", 0.0, 0.3333, 0.4621], ["Si", 0.1667, 0.6667, 0.422], ["Si", 0.3333, 0.0, 0.422], ["Si", 0.1667, 0.1667, 0.422], ["Si", 0.3333, 0.5, 0.422], ["Si", 0.5, 0.8333, 0.422], ["Si", 0.5, 0.3333, 0.422], ["Si", 0.6667, 0.6667, 0.422], ["Si", 0.8333, 0.0, 0.422], ["Si", 0.6667, 0.1667, 0.422], ["Si", 0.8333, 0.5, 0.422], ["Si", 0.0, 0.8333, 0.422], ["Si", 0.0, 0.3333, 0.422], ["C", 1.0, 0.5, 0.4087], ["C", 0.1667, 0.8333, 0.4087], ["C", 0.0, 0.0, 0.4087], ["C", 0.1667, 0.3333, 0.4087], ["C", 0.3333, 0.6667, 0.4087], ["C", 0.3333, 0.1667, 0.4087], ["C", 0.5, 0.5, 0.4087], ["C", 0.6667, 0.8333, 0.4087], ["C", 0.5, 1.0, 0.4087], ["C", 0.6667, 0.3333, 0.4087], ["C", 0.8333, 0.6667, 0.4087], ["C", 0.8333, 0.1667, 0.4087], ["Si", 1.0, 0.5, 0.3685], ["Si", 0.1667, 0.8333, 0.3685], ["Si", 0.0, 0.0, 0.3685], ["Si", 0.1667, 0.3333, 0.3685], ["Si", 0.3333, 0.6667, 0.3685], ["Si", 0.3333, 0.1667, 0.3685], ["Si", 0.5, 0.5, 0.3685], ["Si", 0.6667, 0.8333, 0.3685], ["Si", 0.5, 1.0, 0.3685], ["Si", 0.6667, 0.3333, 0.3685], ["Si", 0.8333, 0.6667, 0.3685], ["Si", 0.8333, 0.1667, 0.3685], ["C", 0.1667, 0.6667, 0.3551], ["C", 0.3333, 0.0, 0.3551], ["C", 0.1667, 0.1667, 0.3551], ["C", 0.3333, 0.5, 0.3551], ["C", 0.5, 0.8333, 0.3551], ["C", 0.5, 0.3333, 0.3551], ["C", 0.6667, 0.6667, 0.3551], ["C", 0.8333, 0.0, 0.3551], ["C", 0.6667, 0.1667, 0.3551], ["C", 0.8333, 0.5, 0.3551], ["C", 0.0, 0.8333, 0.3551], ["C", 0.0, 0.3333, 0.3551], ["H", 0.1667, 0.6667, 0.3323], ["H", 0.3333, 0.0, 0.3323], ["H", 0.1667, 0.1667, 0.3323], ["H", 0.3333, 0.5, 0.3323], ["H", 0.5, 0.8333, 0.3323], ["H", 0.5, 0.3333, 0.3323], ["H", 0.6667, 0.6667, 0.3323], ["H", 0.8333, 0.0, 0.3323], ["H", 0.6667, 0.1667, 0.3323], ["H", 0.8333, 0.5, 0.3323], ["H", 0.0, 0.8333, 0.3323], ["H", 0.0, 0.3333, 0.3323], ["Si", 0.0041, 0.504, 0.0014], ["Si", 0.1681, 0.8302, 0.0001], ["Si", 0.0062, 0.9992, 0.0], ["Si", 0.164, 0.3338, 0.9999], ["Si", 0.3333, 0.6669, 0.0016], ["Si", 0.3449, 0.1732, 0.9982], ["Si", 0.4983, 0.5015, 0.0017], ["Si", 0.6666, 0.8338, 0.9998], ["Si", 0.499, 0.9976, 0.9985], ["Si", 0.6711, 0.3417, 0.0011], ["Si", 0.8355, 0.67, 0.9998], ["Si", 0.8383, 0.167, 0.9992], ["C", 0.1692, 0.6683, 0.0153], ["C", 0.3346, 0.0014, 0.0119], ["C", 0.173, 0.1696, 0.0117], ["C", 0.3307, 0.4992, 0.0139], ["C", 0.5015, 0.8346, 0.0133], ["C", 0.5028, 0.3366, 0.0143], ["C", 0.6678, 0.6682, 0.0132], ["C", 0.8365, 0.9999, 0.0126], ["C", 0.6684, 0.1676, 0.0111], ["C", 0.8376, 0.5045, 0.0136], ["C", 0.0032, 0.8331, 0.0137], ["C", 0.9992, 0.3339, 0.0138], ["Si", 0.167, 0.6671, 0.0543], ["Si", 0.3332, 0.0002, 0.0528], ["Si", 0.1684, 0.1673, 0.0528], ["Si", 0.3321, 0.4994, 0.0538], ["Si", 0.5001, 0.8337, 0.0534], ["Si", 0.4998, 0.3335, 0.0538], ["Si", 0.6671, 0.667, 0.0534], ["Si", 0.8338, 0.9998, 0.0531], ["Si", 0.6669, 0.1664, 0.0527], ["Si", 0.8342, 0.5012, 0.0536], ["Si", 0.0006, 0.8329, 0.0535], ["Si", 0.9996, 0.3333, 0.0536], ["C", 0.1667, 0.5, 0.0668], ["C", 0.3333, 0.8333, 0.0668], ["C", 0.1667, 1.0, 0.0668], ["C", 0.3333, 0.3333, 0.0668], ["C", 0.5, 0.6667, 0.0668], ["C", 0.5, 0.1667, 0.0668], ["C", 0.6667, 0.5, 0.0668], ["C", 0.8333, 0.8333, 0.0668], ["C", 0.6667, 1.0, 0.0668], ["C", 0.8333, 0.3333, 0.0668], ["C", 0.0, 0.6667, 0.0668], ["C", 0.0, 0.1667, 0.0668], ["Si", 0.1667, 0.5, 0.1071], ["Si", 0.3333, 0.8333, 0.1071], ["Si", 0.1667, 1.0, 0.1071], ["Si", 0.3333, 0.3333, 0.1071], ["Si", 0.5, 0.6667, 0.1071], ["Si", 0.5, 0.1667, 0.1071], ["Si", 0.6667, 0.5, 0.1071], ["Si", 0.8333, 0.8333, 0.1071], ["Si", 0.6667, 1.0, 0.1071], ["Si", 0.8333, 0.3333, 0.1071], ["Si", 0.0, 0.6667, 0.1071], ["Si", 0.0, 0.1667, 0.1071], ["C", 0.1667, 0.6667, 0.1205], ["C", 0.3333, 0.0, 0.1205], ["C", 0.1667, 0.1667, 0.1205], ["C", 0.3333, 0.5, 0.1205], ["C", 0.5, 0.8333, 0.1205], ["C", 0.5, 0.3333, 0.1205], ["C", 0.6667, 0.6667, 0.1205], ["C", 0.8333, 0.0, 0.1205], ["C", 0.6667, 0.1667, 0.1205], ["C", 0.8333, 0.5, 0.1205], ["C", 0.0, 0.8333, 0.1205], ["C", 0.0, 0.3333, 0.1205], ["Si", 0.1667, 0.6667, 0.1606], ["Si", 0.3333, 0.0, 0.1606], ["Si", 0.1667, 0.1667, 0.1606], ["Si", 0.3333, 0.5, 0.1606], ["Si", 0.5, 0.8333, 0.1606], ["Si", 0.5, 0.3333, 0.1606], ["Si", 0.6667, 0.6667, 0.1606], ["Si", 0.8333, 0.0, 0.1606], ["Si", 0.6667, 0.1667, 0.1606], ["Si", 0.8333, 0.5, 0.1606], ["Si", 0.0, 0.8333, 0.1606], ["Si", 0.0, 0.3333, 0.1606], ["C", 1.0, 0.5, 0.1738], ["C", 0.1667, 0.8333, 0.1738], ["C", 0.0, 0.0, 0.1738], ["C", 0.1667, 0.3333, 0.1738], ["C", 0.3333, 0.6667, 0.1738], ["C", 0.3333, 0.1667, 0.1738], ["C", 0.5, 0.5, 0.1738], ["C", 0.6667, 0.8333, 0.1738], ["C", 0.5, 1.0, 0.1738], ["C", 0.6667, 0.3333, 0.1738], ["C", 0.8333, 0.6667, 0.1738], ["C", 0.8333, 0.1667, 0.1738], ["Si", 1.0, 0.5, 0.2141], ["Si", 0.1667, 0.8333, 0.2141], ["Si", 0.0, 0.0, 0.2141], ["Si", 0.1667, 0.3333, 0.2141], ["Si", 0.3333, 0.6667, 0.2141], ["Si", 0.3333, 0.1667, 0.2141], ["Si", 0.5, 0.5, 0.2141], ["Si", 0.6667, 0.8333, 0.2141], ["Si", 0.5, 1.0, 0.2141], ["Si", 0.6667, 0.3333, 0.2141], ["Si", 0.8333, 0.6667, 0.2141], ["Si", 0.8333, 0.1667, 0.2141], ["C", 0.1667, 0.6667, 0.2275], ["C", 0.3333, 0.0, 0.2275], ["C", 0.1667, 0.1667, 0.2275], ["C", 0.3333, 0.5, 0.2275], ["C", 0.5, 0.8333, 0.2275], ["C", 0.5, 0.3333, 0.2275], ["C", 0.6667, 0.6667, 0.2275], ["C", 0.8333, 0.0, 0.2275], ["C", 0.6667, 0.1667, 0.2275], ["C", 0.8333, 0.5, 0.2275], ["C", 0.0, 0.8333, 0.2275], ["C", 0.0, 0.3333, 0.2275], ["H", 0.1667, 0.6667, 0.2503], ["H", 0.3333, 0.0, 0.2503], ["H", 0.1667, 0.1667, 0.2503], ["H", 0.3333, 0.5, 0.2503], ["H", 0.5, 0.8333, 0.2503], ["H", 0.5, 0.3333, 0.2503], ["H", 0.6667, 0.6667, 0.2503], ["H", 0.8333, 0.0, 0.2503], ["H", 0.6667, 0.1667, 0.2503], ["H", 0.8333, 0.5, 0.2503], ["H", 0.0, 0.8333, 0.2503], ["H", 0.0, 0.3333, 0.2503], ["O", 0.379, 0.5119, 0.6735], ["O", 0.546, 0.4351, 0.7706], ["Si", 0.6384, 0.9188, 0.7078], ["O", 0.8167, 0.9106, 0.7715], ["Ti", 0.9408, 0.8374, 0.9403], ["O", 0.8284, 0.3265, 0.6606], ["O", 0.102, 0.3223, 0.8742], ["Si", 0.137, 0.1263, 0.7679], ["O", 0.6593, 0.3625, 0.6177], ["O", 0.8231, 0.7195, 0.7245], ["Ti", 0.0354, 0.7366, 0.8771], ["O", 0.0201, 0.6177, 0.7186], ["O", 0.5954, 0.9421, 0.7959], ["O", 0.1177, 0.4888, 0.6621], ["Ti", 0.6286, 0.0634, 0.7668], ["O", 0.9413, 0.1325, 0.6728], ["O", 0.3086, 0.1996, 0.7627], ["O", 0.1593, 0.1238, 0.6596], ["O", 0.1978, 0.8939, 0.8616], ["Si", 0.4547, 0.5173, 0.7645], ["Si", 0.0095, 0.0253, 0.6768], ["O", 0.638, 0.4569, 0.8461], ["O", 0.7062, 0.708, 0.8204], ["O", 0.2706, 0.4079, 0.9129], ["Ti", 0.1593, 0.6501, 0.6894], ["O", 0.867, 0.7101, 0.863], ["Si", 0.969, 0.2549, 0.7461], ["O", 0.5387, 0.6822, 0.9175], ["O", 0.7569, 0.441, 0.7141], ["Ti", 0.5842, 0.4416, 0.6429], ["O", 0.1651, 0.8026, 0.965], ["O", 0.3287, 0.6497, 0.617], ["O", 0.3291, 0.4724, 0.789], ["O", 0.5494, 0.1812, 0.7661], ["Si", 0.4073, 0.5877, 0.7051], ["O", 0.0485, 0.9739, 0.7054], ["O", 0.026, 0.5239, 0.9669], ["Si", 0.5412, 0.2875, 0.9448], ["O", 0.499, 0.1718, 0.8607], ["O", 0.8342, 0.6868, 0.6166], ["Ti", 0.6709, 0.8162, 0.7934], ["O", 0.8122, 0.8658, 0.9206], ["O", 0.6567, 0.8327, 0.9653], ["O", 0.4539, 0.2444, 0.8117], ["Si", 0.0012, 0.2496, 0.9437], ["O", 0.5518, 0.6887, 0.7673], ["Si", 0.324, 0.8936, 0.6393], ["O", 0.1418, 0.3285, 0.9653], ["O", 0.1011, 0.3973, 0.7606], ["Ti", 0.2805, 0.4992, 0.6409], ["O", 0.8165, 0.1425, 0.6181], ["Ti", 0.794, 0.1406, 0.6572], ["O", 0.5671, 0.9653, 0.7332], ["Si", 0.7686, 0.6166, 0.836], ["O", 0.4799, 0.5024, 0.9675], ["O", 0.8267, 0.1775, 0.7662], ["O", 0.1786, 0.3456, 0.6175], ["Ti", 0.4475, 0.5002, 0.9302], ["O", 0.0666, 0.9555, 0.7643], ["O", 0.0214, 0.5575, 0.8731], ["Si", 0.5801, 0.2908, 0.8355], ["O", 0.8869, 0.8673, 0.6621], ["O", 0.9748, 0.6129, 0.6665], ["O", 0.3307, 0.1679, 0.616], ["Si", 0.6559, 0.8373, 0.9309], ["O", 0.0607, 0.4258, 0.8126], ["O", 0.4855, 0.9825, 0.964], ["O", 0.2669, 0.6081, 0.7109], ["O", 0.185, 0.8347, 0.6175], ["Si", 0.1538, 0.3797, 0.792], ["O", 0.644, 0.0036, 0.6779], ["Si", 0.8459, 0.8367, 0.6292], ["O", 0.6154, 0.9555, 0.9194], ["O", 0.8001, 0.9646, 0.7167], ["O", 0.1118, 0.2086, 0.7951], ["O", 0.5271, 0.3903, 0.9212], ["O", 0.4848, 0.4996, 0.6175], ["O", 0.5925, 0.1914, 0.9272], ["O", 0.8824, 0.5867, 0.8172], ["Si", 0.1629, 0.2501, 0.8969], ["O", 0.9857, 0.4948, 0.6163], ["Si", 0.3137, 0.1519, 0.6502], ["O", 0.5469, 0.7454, 0.7021], ["Si", 0.4661, 0.2622, 0.7774], ["O", 0.9264, 0.3298, 0.7204], ["O", 0.6946, 0.5707, 0.6687], ["Si", 0.1718, 0.659, 0.9524], ["O", 0.974, 0.3551, 0.9225], ["O", 0.6719, 0.3715, 0.9671], ["O", 0.0344, 0.7962, 0.9129], ["O", 0.7223, 0.2936, 0.8207], ["Si", 0.9636, 0.4746, 0.6497], ["Si", 0.8962, 0.4583, 0.732], ["O", 0.3887, 0.1948, 0.9636], ["O", 0.2945, 0.7747, 0.6639], ["Ti", 0.8914, 0.4336, 0.8041], ["Ti", 0.331, 0.0528, 0.88], ["O", 0.3353, 0.0201, 0.6596], ["O", 0.0199, 0.9885, 0.9657], ["O", 0.0445, 0.1551, 0.7418], ["O", 0.0402, 0.1568, 0.9212], ["O", 0.8783, 0.4595, 0.7658], ["O", 0.8425, 0.6874, 0.965], ["O", 0.315, 0.6641, 0.9669], ["O", 0.187, 0.637, 0.9193], ["O", 0.8592, 0.1661, 0.9642], ["Ti", 0.9167, 0.9085, 0.7371], ["Ti", 0.0939, 0.4709, 0.8952], ["O", 0.4687, 0.966, 0.6188], ["O", 0.3711, 0.9673, 0.9102], ["O", 0.4461, 0.2981, 0.6634], ["O", 0.983, 0.9772, 0.6146], ["Ti", 0.8322, 0.6137, 0.6965], ["Si", 0.5132, 0.0179, 0.9301], ["O", 0.4064, 0.4879, 0.7309], ["O", 0.2418, 0.1611, 0.8876], ["O", 0.6974, 0.8316, 0.6178]]}, "definitions": "The barrier for holes is the channel's valence edge less the insulator's, and that for electrons is the insulator's conduction edge less the channel's. By our own rule, the glass's valence edge passes over one filled level for every 20 anions, which in oxides usually puts it 0.2 to 0.7 eV under the highest, and with nitrogen can put it further. Its conduction edge passes over up to as many empty levels that are spread over fewer than ten atoms.", "run_times": ["r²SCAN and HSE06 on the channel's crystal (8 atoms): 8 s on 16 vCPUs (Intel Xeon).", "melt, quench and vibrations of the glass with PET-MAD, 6 runs (111 atoms): 844 to 1,694 s each on 4 vCPUs (AMD EPYC, Intel Xeon).", "r²SCAN relaxation of the glass in the DFT code, 6 runs (111 atoms): 128 to 650 s each on 16 vCPUs (AMD EPYC).", "levels of the glass in the DFT code, once with HSE06 and twice with dielectric-dependent PBE0, 6 runs (111 atoms): 292 to 588 s each on 16 vCPUs (AMD EPYC, Intel Xeon).", "melt and quench of the insulator on the channel with PET-MAD, 10 runs (285 atoms): 704 to 1,877 s each on 16 vCPUs (AMD EPYC, Intel Xeon).", "r²SCAN relaxation of the stack in the DFT code, 10 runs (381 atoms): 208 to 591 s each on 16 vCPUs (AMD EPYC, Intel Xeon)."]}